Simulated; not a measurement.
{"material": "CuZn(110) on W₂C(111) (ζ-Fe₂N structure)", "family": "metal films on conducting carbides and nitrides", "design": {"metal": "CuZn(110)", "substrate": "W2C(111)"}, "interface": "CuZn(110) on W₂C(111) (ζ-Fe₂N structure)", "metal_structure": "caesium chloride", "model": "A clean film on a clean face, at 0 K. It is strained to a common cell with at least six of its atoms to a layer, and never to a smaller one or a multiple of that, even where the two lattices match, so it usually meets the face at many different sites. The work of adhesion is the work to part them, or twice the metal's surface energy if that is less. The contact angle follows from it by the Young–Dupré equation.", "method": "r²SCAN+rVV10 with PAW at 450 eV, in the DFT code. The learned potential PET-MAD searched for the face's reconstruction and the film's placing, and DFT relaxed the lowest that it found, with the ceramic's lower half held and the film's outer layers rigid. There is no dipole correction. Each material's crystal and surface energy, and an insulator's band edges, were calculated once beforehand, and aren't among this design's timed runs.", "check_against_measurements": {"summary": "The work of adhesion was compared with published wetting, mostly read at second hand (Samsonov 1980, Xiao 1996, Nicholas 1998, Frage 2002, and others). Nearly all is of liquid drops, whose works were divided by 0.78, the median ratio of the liquids' measured tensions to the calculated surface energies. Only six pairs on these crystals were scored, too few for a verdict. Changes between Ag, Cu, Co and Ni on TiN were 0.89 J/m² off, against 1.68 for predicting none. The one change of substrate was 2.7 J/m² off, against a single doubtful angle for Co on ZrN, so the least change is supported only for a change of metal. On TiN and TiC, Ag, Cu, Co and Sn came out 0.5 to 1.2 J/m² too high. Pairs that reacted in the laboratory or were disputed were left out, though some are allowed here, such as Co on TiC. The angle was not scored, and the height is unchecked. Those six are all on the rock salt structure. Two that were found later, Cu on Mo₂C and Ag on Ti₂SnC, were missed by 0.1 and 0.2 J/m². The second was calculated to wet fully, so its value is just twice silver's surface energy. The other structures are unchecked, as are films of Sb, Bi and compounds.", "properties": {"work of adhesion": {"bar": "missed, with an error in a change of 1.30 J/m² where at most 0.45 was allowed, on 4 independent changes where 8 were needed", "least_change_taken_as_resolved": "1.5 J/m²"}}}, "warnings": ["The film is perfectly ordered, and none of its elements is let gather at a face. Its contact angle is only formal."], "caution": "Some of these results are doubtful; see the notes after them.", "work_of_adhesion_J_per_m2": 2.94, "work_to_part_J_per_m2": 2.94, "work_to_part_before_sides_relax_J_per_m2": 3.82, "work_to_part_by_PET_MAD_J_per_m2": 2.46, "given_back_as_sides_relax_J_per_m2": {"film": 0.63, "ceramic": 0.24}, "contact_angle_degrees": 35, "metal_surface_energy_J_per_m2": 1.61, "ceramic_surface_energy_mean_of_both_faces_J_per_m2": 3.06, "first_layer_above_highest_ceramic_atom_angstrom": 1.55, "first_layer_to_nearest_ceramic_atom": {"Cu–W": {"least_angstrom": 2.47, "mean_angstrom": 2.67, "film_atoms": 12, "film_atoms_near_the_least": 10, "near_means_within_angstrom": 0.35}, "Cu–C": {"least_angstrom": 2.04, "mean_angstrom": 2.93, "film_atoms": 12, "film_atoms_near_the_least": 2, "near_means_within_angstrom": 0.35}, "Zn–W": {"least_angstrom": 2.5, "mean_angstrom": 2.7, "film_atoms": 12, "film_atoms_near_the_least": 12, "near_means_within_angstrom": 0.35}, "Zn–C": {"least_angstrom": 2.47, "mean_angstrom": 2.96, "film_atoms": 12, "film_atoms_near_the_least": 5, "near_means_within_angstrom": 0.35}}, "in_the_top_angstrom_of_a_cell_of_the_bare_face": "3 W and 3 C", "area_angstrom2": 147.2, "film_principal_strains": [0.0534, -0.0251], "angle_as_laid_between_film_shortest_in_plane_bond_and_face_shortest_repeat_degrees": 0.0, "k_mesh": [2, 2, 1], "crystals": ["W₂C is indexed in Pbcn, with a = 4.710 Å, b = 6.064 Å, c = 5.195 Å, as DFT relaxed it. It started from the Materials Project's entry mp-2034, which PET-MAD relaxed first.", "CuZn is indexed in Pm-3m, with a = 2.906 Å, as DFT relaxed it. It started from the Crystallography Open Database's entry 9008814, which PET-MAD relaxed first."], "structure_relaxed_by_PET_MAD": {"cell_angstrom": [[-10.176, 6.997, 0.0], [-10.861, -6.997, 0.0], [0.0, 0.0, 27.166]], "elements": ["W", "W", "W", "W", "W", "W", "C", "C", "C", "C", "C", "C", "W", "W", "W", "W", "W", "W", "C", "C", "C", "C", "C", "C", "W", "W", "W", "W", "W", "W", "W", "W", "W", "W", "W", "W", "W", "W", "W", "W", "W", "W", "C", "C", "C", "C", "C", "C", "W", "W", "W", "W", "W", "W", "C", "C", "C", "C", "C", "C", "W", "W", "W", "W", "W", "W", "W", "W", "W", "W", "W", "W", "W", "W", "W", "W", "W", "W", "C", "C", "C", "C", "C", "C", "W", "W", "W", "W", "W", "W", "C", "C", "C", "C", "C", "C", "W", "W", "W", "W", "W", "W", "W", "W", "W", "W", "W", "W", "Zn", "Zn", "Zn", "Zn", "Zn", "Zn", "Zn", "Zn", "Zn", "Zn", "Zn", "Zn", "Cu", "Cu", "Cu", "Cu", "Cu", "Cu", "Cu", "Cu", "Cu", "Cu", "Cu", "Cu", "Zn", "Zn", "Zn", "Zn", "Zn", "Zn", "Zn", "Zn", "Zn", "Zn", "Zn", "Zn", "Cu", "Cu", "Cu", "Cu", "Cu", "Cu", "Cu", "Cu", "Cu", "Cu", "Cu", "Cu", "Zn", "Zn", "Zn", "Zn", "Zn", "Zn", "Zn", "Zn", "Zn", "Zn", "Zn", "Zn", "Cu", "Cu", "Cu", "Cu", "Cu", "Cu", "Cu", "Cu", "Cu", "Cu", "Cu", "Cu", "Zn", "Zn", "Zn", "Zn", "Zn", "Zn", "Zn", "Zn", "Zn", "Zn", "Zn", "Zn", "Cu", "Cu", "Cu", "Cu", "Cu", "Cu", "Cu", "Cu", "Cu", "Cu", "Cu", "Cu"], "positions_angstrom": [[-3.513, -0.291, 5.623], [-17.538, -0.291, 5.623], [-10.526, -0.291, 5.623], [-11.383, 4.711, 5.773], [-15.232, -2.286, 5.773], [-8.219, -2.286, 5.773], [-11.822, 1.266, 5.622], [-4.809, 1.266, 5.622], [-18.834, 1.266, 5.622], [-13.462, 4.571, 5.5], [-17.311, -2.426, 5.5], [-10.298, -2.426, 5.5], [-5.278, -2.539, 6.158], [-8.442, 4.457, 6.158], [-12.291, -2.539, 6.158], [-13.206, 2.601, 6.373], [-6.193, 2.601, 6.373], [-10.042, -4.396, 6.373], [-9.911, 6.001, 6.308], [-13.76, -0.995, 6.308], [-6.747, -0.995, 6.308], [-8.292, 2.38, 6.342], [-12.141, -4.617, 6.342], [-15.304, 2.38, 6.342], [-10.363, 2.369, 6.717], [-14.212, -4.628, 6.717], [-7.2, -4.628, 6.717], [-8.231, 0.372, 6.924], [-1.218, 0.372, 6.924], [-15.243, 0.372, 6.924], [-12.348, 0.063, 7.44], [-5.336, 0.063, 7.44], [-19.361, 0.063, 7.44], [-3.042, -1.857, 7.73], [-17.068, -1.857, 7.73], [-10.055, -1.857, 7.73], [-10.394, 4.931, 8.267], [-14.243, -2.066, 8.267], [-7.23, -2.066, 8.267], [-15.178, 3.022, 8.517], [-8.165, 3.022, 8.517], [-12.014, -3.974, 8.517], [-10.246, 2.855, 8.732], [-14.095, -4.141, 8.732], [-7.082, -4.141, 8.732], [-1.654, -0.592, 8.719], [-15.679, -0.592, 8.719], [-8.666, -0.592, 8.719], [-12.328, 2.727, 8.983], [-5.315, 2.727, 8.983], [-9.164, -4.27, 8.983], [-10.08, 0.824, 9.302], [-3.067, 0.824, 9.302], [-17.092, 0.824, 9.302], [-13.748, 4.201, 9.532], [-6.735, 4.201, 9.532], [-10.584, -2.795, 9.532], [-12.166, 0.703, 9.532], [-5.153, 0.703, 9.532], [-19.178, 0.703, 9.532], [-14.26, 0.566, 9.763], [-7.239, 0.556, 9.751], [-11.085, -6.433, 9.747], [-5.039, -1.365, 10.065], [-19.068, -1.355, 10.038], [-12.066, -1.355, 10.014], [-12.27, 5.327, 10.505], [-16.126, -1.682, 10.513], [-9.108, -1.682, 10.513], [-10.071, 3.541, 10.716], [-13.935, -3.492, 10.748], [-6.899, -3.468, 10.756], [-14.274, 3.173, 11.267], [-7.241, 3.177, 11.256], [-11.094, -3.822, 11.241], [-11.985, 1.301, 11.558], [-4.989, 1.271, 11.568], [-18.967, 1.272, 11.599], [-14.087, 1.067, 11.79], [-7.081, 1.047, 11.746], [-10.912, -5.923, 11.753], [-14.03, 3.826, 13.468], [-7.053, 3.824, 13.492], [-10.87, -3.137, 13.409], [-9.204, 0.953, 11.948], [-2.172, 0.931, 12.02], [-16.185, 0.908, 12.054], [-10.041, 5.986, 12.206], [-13.908, -1.06, 12.148], [-6.883, -1.048, 12.329], [-10.549, 2.438, 12.52], [-3.552, 2.385, 12.593], [-7.361, -4.586, 12.582], [-1.952, -1.039, 12.6], [-15.975, -1.083, 12.627], [-9.0, -1.064, 12.57], [-4.028, -1.244, 12.636], [-18.063, -1.27, 12.628], [-11.112, -1.238, 12.646], [-12.002, 3.9, 12.924], [-15.863, -3.147, 13.01], [-8.813, -3.129, 12.975], [-9.137, 3.671, 13.342], [-12.942, -3.365, 13.367], [-5.937, -3.39, 13.443], [-13.791, 1.78, 13.678], [-7.084, 1.781, 13.63], [-10.772, -5.158, 13.63], [-32.381, 0.878, 14.347], [-30.216, 2.336, 15.59], [-37.375, -1.528, 15.306], [-32.104, -1.634, 15.407], [-28.316, 0.606, 15.853], [-24.643, 3.566, 15.519], [-30.394, -3.959, 15.605], [-26.466, -0.86, 14.936], [-23.088, 0.662, 15.078], [-35.554, 3.117, 15.793], [-31.638, 5.289, 15.061], [-39.32, 0.879, 14.413], [-36.615, 0.807, 15.33], [-32.707, 3.067, 15.483], [-29.108, 5.546, 15.346], [-34.505, -0.911, 14.797], [-30.138, -0.19, 14.407], [-27.043, 3.038, 15.582], [-33.062, -4.09, 15.778], [-28.653, -1.972, 15.239], [-25.396, 1.308, 14.209], [-27.928, -4.24, 15.752], [-24.036, -1.723, 15.361], [-20.567, 0.529, 15.715], [-35.601, -0.591, 17.364], [-32.026, 1.647, 17.487], [-28.447, 4.069, 17.457], [-34.116, -2.872, 17.585], [-30.355, -0.628, 17.202], [-26.669, 1.646, 17.553], [-32.315, -5.335, 17.675], [-28.936, -2.966, 17.585], [-25.104, -0.595, 17.396], [-37.124, 1.684, 17.64], [-33.775, 3.967, 17.556], [-30.031, 6.25, 17.609], [-34.138, 1.112, 16.205], [-31.118, 3.98, 17.425], [-38.28, -0.566, 17.397], [-32.997, -0.66, 17.569], [-29.405, 1.685, 17.744], [-25.893, 4.063, 17.593], [-31.544, -2.902, 17.558], [-27.757, -0.752, 17.642], [-24.065, 1.714, 17.391], [-26.362, -2.828, 17.599], [-22.502, -0.682, 17.278], [-29.655, -5.426, 17.482], [-33.572, 0.724, 19.611], [-29.951, 3.057, 19.611], [-37.192, -1.608, 19.611], [-31.933, -1.608, 19.611], [-28.312, 0.724, 19.611], [-24.692, 3.057, 19.611], [-30.294, -3.94, 19.611], [-26.673, -1.608, 19.611], [-23.053, 0.724, 19.611], [-35.211, 3.057, 19.611], [-31.59, 5.389, 19.611], [-38.831, 0.724, 19.611], [-36.202, 0.724, 19.611], [-32.581, 3.057, 19.611], [-28.961, 5.389, 19.611], [-34.563, -1.608, 19.611], [-30.942, 0.724, 19.611], [-27.322, 3.057, 19.611], [-32.924, -3.94, 19.611], [-29.303, -1.608, 19.611], [-25.683, 0.724, 19.611], [-27.664, -3.94, 19.611], [-24.044, -1.608, 19.611], [-20.423, 0.724, 19.611], [-35.382, -0.442, 21.666], [-31.762, 1.89, 21.666], [-28.141, 4.223, 21.666], [-33.743, -2.774, 21.666], [-30.123, -0.442, 21.666], [-26.502, 1.89, 21.666], [-32.104, -5.106, 21.666], [-28.484, -2.774, 21.666], [-24.863, -0.442, 21.666], [-37.021, 1.89, 21.666], [-33.401, 4.223, 21.666], [-29.78, 6.555, 21.666], [-34.391, 1.89, 21.666], [-30.771, 4.223, 21.666], [-38.012, -0.442, 21.666], [-32.752, -0.442, 21.666], [-29.132, 1.89, 21.666], [-25.512, 4.223, 21.666], [-31.113, -2.774, 21.666], [-27.493, -0.442, 21.666], [-23.872, 1.89, 21.666], [-25.854, -2.774, 21.666], [-22.234, -0.442, 21.666], [-29.474, -5.106, 21.666]]}, "structure_relaxed_by_DFT": {"cell_angstrom": [[-10.176, 6.997, 0.0], [-10.861, -6.997, 0.0], [0.0, 0.0, 27.166]], "elements": ["W", "W", "W", "W", "W", "W", "C", "C", "C", "C", "C", "C", "W", "W", "W", "W", "W", "W", "C", "C", "C", "C", "C", "C", "W", "W", "W", "W", "W", "W", "W", "W", "W", "W", "W", "W", "W", "W", "W", "W", "W", "W", "C", "C", "C", "C", "C", "C", "W", "W", "W", "W", "W", "W", "C", "C", "C", "C", "C", "C", "W", "W", "W", "W", "W", "W", "W", "W", "W", "W", "W", "W", "W", "W", "W", "W", "W", "W", "C", "C", "C", "C", "C", "C", "W", "W", "W", "W", "W", "W", "C", "C", "C", "C", "C", "C", "W", "W", "W", "W", "W", "W", "W", "W", "W", "W", "W", "W", "Zn", "Zn", "Zn", "Zn", "Zn", "Zn", "Zn", "Zn", "Zn", "Zn", "Zn", "Zn", "Cu", "Cu", "Cu", "Cu", "Cu", "Cu", "Cu", "Cu", "Cu", "Cu", "Cu", "Cu", "Zn", "Zn", "Zn", "Zn", "Zn", "Zn", "Zn", "Zn", "Zn", "Zn", "Zn", "Zn", "Cu", "Cu", "Cu", "Cu", "Cu", "Cu", "Cu", "Cu", "Cu", "Cu", "Cu", "Cu", "Zn", "Zn", "Zn", "Zn", "Zn", "Zn", "Zn", "Zn", "Zn", "Zn", "Zn", "Zn", "Cu", "Cu", "Cu", "Cu", "Cu", "Cu", "Cu", "Cu", "Cu", "Cu", "Cu", "Cu", "Zn", "Zn", "Zn", "Zn", "Zn", "Zn", "Zn", "Zn", "Zn", "Zn", "Zn", "Zn", "Cu", "Cu", "Cu", "Cu", "Cu", "Cu", "Cu", "Cu", "Cu", "Cu", "Cu", "Cu"], "positions_angstrom": [[-3.513, -0.291, 5.623], [-17.538, -0.291, 5.623], [-10.526, -0.291, 5.623], [-11.383, 4.711, 5.773], [-15.232, -2.286, 5.773], [-8.219, -2.286, 5.773], [-11.822, 1.266, 5.622], [-4.809, 1.266, 5.622], [-18.834, 1.266, 5.622], [-13.462, 4.571, 5.5], [-17.311, -2.426, 5.5], [-10.298, -2.426, 5.5], [-5.278, -2.539, 6.158], [-8.442, 4.457, 6.158], [-12.291, -2.539, 6.158], [-13.206, 2.601, 6.373], [-6.193, 2.601, 6.373], [-10.042, -4.396, 6.373], [-9.911, 6.001, 6.308], [-13.76, -0.995, 6.308], [-6.747, -0.995, 6.308], [-8.292, 2.38, 6.342], [-12.141, -4.617, 6.342], [-15.304, 2.38, 6.342], [-10.363, 2.369, 6.717], [-14.212, -4.628, 6.717], [-7.2, -4.628, 6.717], [-8.231, 0.372, 6.924], [-1.218, 0.372, 6.924], [-15.243, 0.372, 6.924], [-12.348, 0.063, 7.44], [-5.336, 0.063, 7.44], [-19.361, 0.063, 7.44], [-3.042, -1.857, 7.73], [-17.068, -1.857, 7.73], [-10.055, -1.857, 7.73], [-10.394, 4.931, 8.267], [-14.243, -2.066, 8.267], [-7.23, -2.066, 8.267], [-15.178, 3.022, 8.517], [-8.165, 3.022, 8.517], [-12.014, -3.974, 8.517], [-10.246, 2.855, 8.732], [-14.095, -4.141, 8.732], [-7.082, -4.141, 8.732], [-1.654, -0.592, 8.719], [-15.679, -0.592, 8.719], [-8.666, -0.592, 8.719], [-12.328, 2.727, 8.983], [-5.315, 2.727, 8.983], [-9.164, -4.27, 8.983], [-10.08, 0.824, 9.302], [-3.067, 0.824, 9.302], [-17.092, 0.824, 9.302], [-13.748, 4.201, 9.532], [-6.735, 4.201, 9.532], [-10.584, -2.795, 9.532], [-12.166, 0.703, 9.532], [-5.153, 0.703, 9.532], [-19.178, 0.703, 9.532], [-14.262, 0.577, 9.756], [-7.24, 0.569, 9.731], [-11.091, -6.421, 9.738], [-5.019, -1.364, 10.089], [-19.046, -1.354, 10.053], [-12.055, -1.358, 10.037], [-12.253, 5.319, 10.492], [-16.1, -1.693, 10.497], [-9.104, -1.676, 10.492], [-10.045, 3.586, 10.708], [-13.92, -3.453, 10.734], [-6.884, -3.419, 10.752], [-14.266, 3.162, 11.264], [-7.233, 3.18, 11.246], [-11.106, -3.817, 11.233], [-12.003, 1.293, 11.55], [-5.019, 1.266, 11.565], [-19.006, 1.268, 11.584], [-14.101, 1.086, 11.77], [-7.098, 1.054, 11.734], [-10.941, -5.904, 11.753], [-14.075, 3.775, 13.402], [-7.108, 3.865, 13.443], [-10.931, -3.108, 13.354], [-9.221, 1.007, 11.921], [-2.2, 0.965, 12.006], [-16.206, 0.96, 12.049], [-10.08, 6.019, 12.246], [-13.947, -1.012, 12.214], [-6.915, -1.023, 12.329], [-10.583, 2.479, 12.486], [-3.58, 2.418, 12.562], [-7.419, -4.547, 12.556], [-1.999, -1.023, 12.554], [-16.011, -1.052, 12.584], [-9.024, -1.029, 12.521], [-4.075, -1.251, 12.655], [-18.09, -1.23, 12.617], [-11.127, -1.206, 12.623], [-12.028, 3.913, 12.935], [-15.903, -3.129, 13.007], [-8.855, -3.097, 12.975], [-9.18, 3.715, 13.332], [-13.004, -3.336, 13.353], [-5.988, -3.412, 13.438], [-13.775, 1.748, 13.68], [-7.089, 1.831, 13.609], [-10.759, -5.111, 13.618], [-32.409, 0.84, 14.409], [-30.274, 2.3, 15.535], [-37.4, -1.569, 15.291], [-32.026, -1.675, 15.372], [-28.321, 0.614, 15.789], [-24.662, 3.564, 15.488], [-30.381, -3.965, 15.585], [-26.481, -0.96, 15.024], [-23.061, 0.689, 15.048], [-35.537, 3.133, 15.752], [-31.673, 5.267, 15.068], [-39.283, 0.875, 14.488], [-36.685, 0.809, 15.251], [-32.784, 3.055, 15.429], [-29.177, 5.512, 15.276], [-34.524, -0.938, 14.859], [-30.149, -0.127, 14.35], [-26.994, 2.94, 15.592], [-33.088, -4.049, 15.733], [-28.738, -1.947, 15.188], [-25.415, 1.228, 14.185], [-27.905, -4.191, 15.729], [-24.025, -1.656, 15.346], [-20.588, 0.529, 15.651], [-35.634, -0.579, 17.315], [-32.02, 1.681, 17.443], [-28.45, 4.107, 17.364], [-34.12, -2.818, 17.512], [-30.334, -0.584, 17.202], [-26.658, 1.636, 17.54], [-32.297, -5.295, 17.608], [-28.943, -2.952, 17.542], [-25.056, -0.549, 17.372], [-37.046, 1.734, 17.584], [-33.752, 4.021, 17.506], [-30.02, 6.268, 17.542], [-34.195, 1.125, 16.22], [-31.1, 3.993, 17.341], [-38.276, -0.527, 17.323], [-32.98, -0.629, 17.496], [-29.356, 1.747, 17.675], [-25.901, 4.079, 17.545], [-31.546, -2.874, 17.502], [-27.746, -0.738, 17.565], [-24.055, 1.765, 17.334], [-26.358, -2.748, 17.482], [-22.461, -0.634, 17.269], [-29.615, -5.437, 17.395], [-33.566, 0.744, 19.533], [-29.946, 3.077, 19.533], [-37.187, -1.588, 19.533], [-31.927, -1.588, 19.533], [-28.307, 0.744, 19.533], [-24.686, 3.077, 19.533], [-30.288, -3.92, 19.533], [-26.668, -1.588, 19.533], [-23.047, 0.744, 19.533], [-35.205, 3.077, 19.533], [-31.585, 5.409, 19.533], [-38.826, 0.744, 19.533], [-36.196, 0.745, 19.533], [-32.576, 3.077, 19.533], [-28.955, 5.409, 19.533], [-34.557, -1.588, 19.533], [-30.937, 0.745, 19.533], [-27.316, 3.077, 19.533], [-32.918, -3.92, 19.533], [-29.298, -1.588, 19.533], [-25.677, 0.745, 19.533], [-27.659, -3.92, 19.533], [-24.038, -1.588, 19.533], [-20.418, 0.745, 19.533], [-35.376, -0.422, 21.588], [-31.756, 1.911, 21.588], [-28.136, 4.243, 21.588], [-33.738, -2.754, 21.588], [-30.117, -0.422, 21.588], [-26.497, 1.911, 21.588], [-32.098, -5.086, 21.588], [-28.478, -2.754, 21.588], [-24.858, -0.422, 21.588], [-37.016, 1.911, 21.588], [-33.395, 4.243, 21.588], [-29.775, 6.575, 21.588], [-34.386, 1.911, 21.588], [-30.765, 4.243, 21.588], [-38.006, -0.422, 21.588], [-32.747, -0.422, 21.588], [-29.126, 1.911, 21.588], [-25.506, 4.243, 21.588], [-31.108, -2.754, 21.588], [-27.487, -0.422, 21.588], [-23.867, 1.911, 21.588], [-25.848, -2.754, 21.588], [-22.228, -0.422, 21.588], [-29.469, -5.086, 21.588]]}, "notes_on_the_results": {"warnings": ["The first layer's atoms have moved sideways against one another by 0.5 Å in rms, so that layer has turned or rearranged under the rest of the film, and the results are for that structure. In PET-MAD this placing takes 2.46 J/m² to part, against a median of 2.42 for all 16.", "The first layer has been pulled out of shape. For 1 of its 12 Cu, the nearest atom of the film's other layers is 3.47 Å away, against 2.50 Å as it was laid. Parting the film just behind that layer wasn't calculated.", "In every placing that PET-MAD tried, some atom left its layer, so this interface is not abrupt."]}, "run_times": ["search of a film's placings with PET-MAD (204 atoms): 383 s on 16 vCPUs (AMD EPYC).", "r²SCAN+rVV10 relaxation of a slab, 6 runs (96 to 204 atoms): 69 to 1,712 s each on 16 vCPUs (AMD EPYC, Intel Xeon)."]}